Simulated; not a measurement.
{"formula": "V8Mn2Co", "space_group": "C2/m", "property": "magnetic ground state among collinear orders", "method": {"name": "r²SCAN", "program": "dft", "known_error": "On metals of V to Ni other than oxides and halides in our tests, it told rightly whether a magnet has a net moment or is an antiferromagnet in 82 of 96, made strong magnets' net moments 14% too large on average, and gave moments to 13 of 22 that have no magnetic order. Its competing phases and elements may have used any of our builds. Put on one zero, their energies agreed within 0.13 meV per atom in nine of ten, but about one magnetic run in fifty ended in another state."}, "notes": ["The moments are spins alone, and a site's is that within a sphere whose radius is about 0.4 of its atom's shortest bond.", "A label such as V1 counts that element's sites, in the structure's order.", "The polarisation is averaged over about 0.1 eV.", "Moments that are too large can reverse the polarisation's sign, as they do in iron.", "r²SCAN puts the magnetic metals Cr, Fe and Co too low in energy beside many of their compounds, so one that has been made can seem unstable, most of all where that element is among its competing phases.", "In our tests r²SCAN made most magnetic metals' net moments too large, a few by over half. A weak moment can be several times too large, and even a large one may not be real."], "caution": "Some of these results are doubtful; see the notes after them.", "structure": {"cell": {"a": 12.116, "b": 4.073, "c": 6.378, "beta": 120.57}, "sites": [["V", "4i", 0.0949, 0, 0.4542], ["V", "4i", 0.1807, 0, 0.9169], ["V", "4i", 0.3605, 0, 0.8091], ["V", "4i", 0.4517, 0, 0.2735], ["Mn", "4i", 0.2733, 0, 0.365], ["Co", "2a", 0, 0, 0]], "relaxed_in": "r²SCAN", "starting_structure": "a calculated one from the Alexandria database"}, "values": {"magnetic_order": "ferromagnetic", "kind_of_order_is_decided_in_this_method": true, "net_moment_μB_per_formula_unit": 0.46, "magnetisation_T": 0.039, "site_moments_μB": {"V1": -0.16, "V2": -0.09, "V3": -0.15, "V4": 0.05, "Mn": 0.18, "Co": 1.13}, "spin_polarisation_at_fermi_level_percent": 18, "list_of_orders": [{"order": "parallel spins", "energy_meV_per_magnetic_atom": 0}, {"order": "spins opposed in none of the Co–Co pairs at 4.07 Å and 1/3 at 6.39 Å", "energy_meV_per_magnetic_atom": 5.9}, {"order": "spins opposed in none of the Co–Co pairs at 4.07 Å and 5/6 at 6.39 Å", "energy_meV_per_magnetic_atom": 6.3}, {"order": "spins opposed in none of the Co–Co pairs at 4.07 Å and all at 6.39 Å", "energy_meV_per_magnetic_atom": 10.2}, {"order": "spins opposed in all of the Co–Co pairs at 4.07 Å and 2/3 at 6.39 Å", "energy_meV_per_magnetic_atom": 21}]}, "ground_state": {"method": "r²SCAN", "program": "dft", "energy_above_hull_meV_per_atom": 43}, "notes_on_the_results": {"notes": ["By their coarse meshes of k-points, the list's energies can be several meV off.", "This is the lowest state found from 23 collinear starts. The list's distances and energies, per Co, are from rougher runs with fewer k-points, on the structure relaxed from parallel spins. With the full k-points, and relaxed only where that promised a gain, the best other state lies 8.9 meV per Co higher. The list leaves out the state without moments, which lies at +41."]}}